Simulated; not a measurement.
{"formula": "Y2FeSi2", "space_group": "C2/m", "property": "altermagnetism and spin splitting", "method": {"name": "r²SCAN", "program": "dft", "known_error": "Its classing of a given order agreed with a second analysis for all 137 antiferromagnets in our tests, so it is as sure as the calculated order and structure."}, "notes": ["In the calculated order, spins are opposed in half of the Fe–Fe pairs at 3.22 Å and in all at 4.17 Å. The real crystal's pattern can be another.", "The remaining notes are on the crystal's structure and ground state.", "r²SCAN puts the magnetic metals Cr, Fe and Co too low in energy beside many of their compounds, so one that has been made can seem unstable, most of all where that element is among its competing phases.", "r²SCAN can give a metal moments that are too large, or that the real one lacks, and can choose the wrong order."], "caution": "The crystal's structure or ground state is in some doubt; see the notes after the results.", "structure": {"cell": {"a": 10.553, "b": 4.173, "c": 10.062, "beta": 118.56}, "sites": [["Y", "4i", 0.0016, 0, 0.3275], ["Y", "4i", 0.1886, 0, 0.1076], ["Fe", "4i", 0.2742, 0, 0.6321], ["Si", "4i", 0.3498, 0, 0.4358], ["Si", "4i", 0.4944, 0, 0.1207]], "relaxed_in": "r²SCAN", "starting_structure": "a calculated one from the Materials Project"}, "values": {"is_altermagnet": false, "largest_spin_moment_within_a_sphere_μB": 2.4}, "ground_state": {"method": "r²SCAN", "program": "dft", "energy_above_hull_meV_per_atom": 23, "magnetic_order": "antiferromagnetic"}, "notes_on_the_results": {"notes": ["It isn't an altermagnet, since a translation takes one spin's atoms to the other's, which makes the two spins' bands the same at every k-point. None of the orders that were searched is one.", "The remaining notes are on the crystal's structure and ground state.", "In its magnetic order, a distortion shifts atoms by up to 0.03 Å, which is averaged out in the structure that is given."]}}